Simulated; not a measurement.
{"reaction": "TiI3 → TiI2 + I", "what": "Loss of I from titanium triiodide as a radical, in the gas", "about": "Each species is calculated as one uncharged molecule in vacuum, in its lowest form found, whatever its form in a real solid, liquid or vapour. Molecules are chosen to fill series, and some have never been made.", "series": ["Loss of I from MI3 as a radical, in the gas", "Loss of X from TiX3 as a radical, in the gas", "Loss of I from TiIₙ as a radical, in the gas"], "method": {"program": "The DFT code, in Gaussian basis sets, with all electrons and scalar relativity (X2C).", "structures": "Shapes, conformers and spins were searched with the learned potential OrbMol-v2. The lowest few of each spin were then relaxed in PBE0-D3(BJ), which also gave the harmonic vibrations. That used x2c-TZVPPall on C and H, and the energies' basis on other atoms.", "energies": "Single points on those structures, each with a search for lower electronic states, in x2c-TZVPPall (quadruple zeta from K on) with added diffuse functions, and with no counterpoise correction. Open shells are unrestricted, and so is a singlet where that lowers it. Each species has the spin that is lowest in ωB97M-V, which is the main method. ωB97M(2) is a double hybrid. Its second-order term can fail badly for a partly filled d shell, above all in the first row.", "CCSD(T)": "On restricted Hartree–Fock orbitals, in x2c-TZVPPall, plus MP2's change on going to x2c-QZVPPall with added diffuse functions. Hf to Hg instead have cc-pwCVTZ-PP and cc-pwCVQZ-PP, with core potentials. The valence is correlated, with any shells just under it, and the rest is frozen. It isn't extrapolated to a complete basis.", "thermal_terms": "An ideal gas at 1 bar, of rigid rotors with PBE0-D3(BJ)'s unscaled harmonic vibrations. The entropy of modes under about 100 cm⁻¹ is damped by Grimme's formula. Only one conformer counts, so entropies and free energies of floppy molecules are rough. All the methods share these terms, and the spin–orbit shift.", "charges_and_bond_orders": "Intrinsic charges and spin populations come from the DFT code's own form of intrinsic atomic orbitals, and bond orders are Wiberg–Mayer indices in similar orbitals.", "spin_orbit_coupling": "Its shift is that of self-consistent two-component PBE0, in a triple-zeta basis with spin–orbit core potentials on heavy atoms. A light degenerate radical has its first-order lowering instead, and a free F, Cl or Br atom has its hydride's shift plus that lowering (an atom's from the DFT code's built-in PBE atom)."}, "check_against_measurements": "On 30 measured transition metals' bond enthalpies (nearly all to F, Cl or methyl, and none of them to Zr or Hf), ωB97M-V is off by a mean of 18 kJ/mol (4.8%), and passes the marks that were set beforehand. Its changes between like molecules are 23% off, and 47 of the 49 clear ones have the right sign. The other methods' mean errors are PBE0-D3(BJ) 3.7%, r²SCAN-D4 6.2%, ωB97M(2) 5.3%, CCSD(T) 3.8% on 25. CCSD(T)'s leaves out 1 case with a free Cu atom or opposed spins, withheld by a rule made after this check showed that such values can be far off.", "check_of_the_search": "Of 139 random reactions that were searched again, with 2.5 times the effort and other random starts, 0 of 263 species and 2 of 32 saddles came out over 4 kJ/mol lower. The largest fall in a barrier was 41 kJ/mol (13%). The reaction enthalpies moved by a mean of 0.1 kJ/mol (0.04%). That leaves out 1 whose repeat hadn't ended.", "doubts": ["Some of these results are doubtful; see the notes after them."], "products_less_reactants": {"enthalpy_at_298_K_kJ_per_mol": {"ωB97M-V": 249.5, "PBE0-D3(BJ)": 279.2, "r²SCAN-D4": 298.9, "ωB97M(2)": 285.0, "CCSD(T)": 288.6}, "agreement": "The 5 values agree on its sign. They span 49 kJ/mol, or 20% of ωB97M-V's.", "its_parts_kJ_per_mol": {"ωB97M-V electronic energy": 279.5, "spin–orbit shift": -30.3, "PBE0-D3(BJ) zero-point energy": -2.7, "heating to 298 K": 3.0}, "PBE0-D3(BJ)_entropy_at_298_K_J_per_mol_K": 130, "ωB97M-V_Gibbs_energy_at_1_bar_kJ_per_mol": {"298 K": 211, "500 K": 184, "700 K": 156}, "D3(BJ)_dispersion's_part_of_PBE0's_value_kJ_per_mol": 11.3}, "the_broken_bond_in_PBE0-D3(BJ)": {"ligand": "I", "distances_Å": {"Ti–I": 2.552}, "bond_order": 1.07, "relaxed_force_constant_N_per_m": 167, "ligand's_intrinsic_charge_e": -0.32, "ligand's_Bader_charge_e": -0.53, "electronic_energy_to_part_the_unrelaxed_fragments_kJ_per_mol": 326, "their_relaxation_afterwards_kJ_per_mol": {"the rest": -18, "the ligand": 0}}, "ceilings_on_the_rate": {"method": "A rough ceiling, as no path was searched: the equilibrium constant, times the rate at which the two products would rejoin if every collision of hard spheres 5 Å across did so, and at most kT/h. A barrier to rejoining, a change of spin or the need to line up makes the real rate lower, perhaps by powers of ten. It's the forward rate alone, in the high-pressure limit, so a small molecule at a reactor's pressure can be far slower, and a surface far faster. The rates aren't checked against measurements, and an error of 10 kJ/mol changes one 8-fold at 300 °C. The methods share their entropies, whose error can be tenfold too, and isn't in the spread.", "200 °C": {"log10_of_the_rate_per_s": {"ωB97M-V": -11.1, "PBE0-D3(BJ)": -14.3, "r²SCAN-D4": -16.5, "ωB97M(2)": -15.0, "CCSD(T)": -15.4}, "spread_across_methods_in_powers_of_ten": 5.5, "in_ωB97M-V": {"set_by": "the products' parting", "ΔH_kJ_per_mol": 250, "log10_of_the_prefactor_of_exp(−ΔH/RT)_per_s": 16.5}}, "300 °C": {"log10_of_the_rate_per_s": {"ωB97M-V": -6.3, "PBE0-D3(BJ)": -9.0, "r²SCAN-D4": -10.8, "ωB97M(2)": -9.5, "CCSD(T)": -9.8}, "spread_across_methods_in_powers_of_ten": 4.5, "in_ωB97M-V": {"set_by": "the products' parting", "ΔH_kJ_per_mol": 250, "log10_of_the_prefactor_of_exp(−ΔH/RT)_per_s": 16.5}}, "400 °C": {"log10_of_the_rate_per_s": {"ωB97M-V": -2.9, "PBE0-D3(BJ)": -5.2, "r²SCAN-D4": -6.7, "ωB97M(2)": -5.6, "CCSD(T)": -5.9}, "spread_across_methods_in_powers_of_ten": 3.8, "in_ωB97M-V": {"set_by": "the products' parting", "ΔH_kJ_per_mol": 250, "log10_of_the_prefactor_of_exp(−ΔH/RT)_per_s": 16.5}}}, "species": [{"species": "TiI3", "name": "titanium triiodide", "formula": "I3Ti", "spin": "doublet", "⟨S²⟩_in_ωB97M-V": 0.757, "starts_relaxed": {"by the learned potential": 16, "by DFT, until clearly higher": 5}, "in_PBE0-D3(BJ)": {"bonds_to_the_centre": [{"ligand": "I", "count": 3, "distances_Å": {"Ti–I": 2.552}, "bond_order": 1.07, "relaxed_force_constant_N_per_m": 167, "ligand's_intrinsic_charge_e": -0.32}], "angles_degrees": {"I–Ti–I": [120]}, "centre's_charge_e": {"intrinsic": 0.97, "Bader": 1.57}, "centre's_intrinsic_spin_population": 1.16, "dipole_moment_D": 0.01, "highest_filled_level_eV": -7.61, "orbital_gap_eV": 4.33, "zero_point_energy_kJ_per_mol": 5.9, "entropy_at_298_K_J_per_mol_K": 382, "strongest_harmonic_infrared_bands_[cm⁻¹,km/mol]": [[340, 182]], "atoms_Å": "Ti 0.000 0.000 0.000; I -2.360 -0.971 0.018; I 1.435 -0.102 2.107; I 0.924 1.069 -2.125"}}, {"species": "TiI2", "name": "titanium diiodide", "formula": "I2Ti", "spin": "triplet", "⟨S²⟩_in_ωB97M-V": 2.005, "spins_tried": ["singlet", "triplet"], "electronic_energies_of_other_low_spins_over_this_one_kJ_per_mol": {"broken-symmetry singlet (a mixture of spins, with ⟨S²⟩ = 1.00 in ωB97M-V)": {"ωB97M-V": 36.0, "PBE0-D3(BJ)": 40.3, "r²SCAN-D4": 46.2, "ωB97M(2)": 39.2}}, "starts_relaxed": {"by the learned potential": 14, "by DFT, until clearly higher": 6}, "in_PBE0-D3(BJ)": {"bonds_to_the_centre": [{"ligand": "I", "count": 2, "distances_Å": {"Ti–I": 2.597}, "bond_order": 0.87, "relaxed_force_constant_N_per_m": 146, "ligand's_intrinsic_charge_e": -0.47}], "angles_degrees": {"I–Ti–I": [180]}, "centre's_charge_e": {"intrinsic": 0.94, "Bader": 1.29}, "centre's_intrinsic_spin_population": 2.12, "dipole_moment_D": 0.0, "highest_filled_level_eV": -6.7, "orbital_gap_eV": 3.77, "zero_point_energy_kJ_per_mol": 3.2, "entropy_at_298_K_J_per_mol_K": 331, "strongest_harmonic_infrared_bands_[cm⁻¹,km/mol]": [[340, 144]], "atoms_Å": "Ti 0.000 0.000 0.000; I -2.175 0.416 1.355; I 2.176 -0.415 -1.355"}}, {"species": "I", "name": "iodine atom", "formula": "I", "smiles": "[I]", "spin": "doublet", "⟨S²⟩_in_ωB97M-V": 0.753}], "notes_on_the_results": {"doubts": ["ωB97M-V's reaction energy is 39 kJ/mol below CCSD(T)'s 319 (both electronic), so the main value is unsure."]}, "run_times": ["search over shapes, conformers and spins, with the learned potential OrbMol-v2, 2 runs (3 to 4 atoms): 12 to 25 s each on 4 vCPUs (AMD EPYC).", "PBE0-D3(BJ) relaxations and vibrations, in the DFT code, 3 runs (1 to 4 atoms): 6 to 2,303 s each on 4 vCPUs (AMD EPYC).", "single points in four functionals, with PBE0's charges and bond orders, in the DFT code, 4 runs (1 to 4 atoms): 7 to 423 s each on 4 vCPUs (AMD EPYC).", "PBE0 single points without and with spin–orbit coupling, in the DFT code, 3 runs (1 to 4 atoms): 4 to 128 s each on 4 vCPUs (AMD EPYC).", "CCSD(T) in a triple-zeta basis, and MP2 in a quadruple-zeta one, in the DFT code (4 atoms): 1,069 s on 16 vCPUs (AMD EPYC).", "CCSD(T) in a triple-zeta basis, and MP2 in a quadruple-zeta one, in the DFT code (3 atoms): 212 s on 8 vCPUs (AMD EPYC).", "CCSD(T) in a triple-zeta basis, and MP2 in a quadruple-zeta one, in the DFT code (1 atoms): 5 s on 4 vCPUs (AMD EPYC).", "PBE0-D3(BJ) single points of the two unrelaxed fragments, in the DFT code (3 atoms): 23 s on 4 vCPUs (AMD EPYC)."]}